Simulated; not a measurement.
{"formula": "Sc4In2O9", "space_group": "P-3c1", "property": "point defect", "of": {"defect": "Cr on Sc's site", "site": ["Sc", "4d", "1/3", "2/3", 0.3116]}, "method": {"name": "r²SCAN supercell at one k-point, searched from several starting structures in PBEsol, corrected for its size, and set against HSE06's band edges", "program": "VASP 6.6.1, with our DFT code for the band edges and the permittivity, and pydefect 0.10.1 for the correction", "known_error": "Twenty-nine levels of Ti to Cu, nearly all in tetrahedral semiconductors, were 0.2 eV from measured ones on average, but both in gaps of over 3.5 eV were 0.8 too high; formation energies were 0.5 eV off for Schottky and Frenkel pairs, nearly all in halides, and a like calculation of neutral oxygen vacancies was 0.8 eV off."}, "notes": ["Charges from +3 to −1 were calculated, in a supercell of 120 atoms whose images lie 10.8 Å apart. There, at one mean-value k-point, away from Γ, VASP relaxed 29 defect structures with PBEsol, and then, with r²SCAN, the best at each charge that the defect held. A relaxation stops, often at its first step in the second functional, once it is predicted to gain under 4 meV more in the first or 8 meV in the second, and that gain is counted. One that runs out of steps may have up to 50 meV left. The size correction (after Kumagai and Oba) uses a static permittivity of 15.8 to 17.3 by axis.", "The remaining notes are on the crystal's structure and ground state.", "The gap in r²SCAN is typically 20 to 30% too narrow, by our tests."], "caution": "Some of these results are doubtful; see the notes after them.", "values": {"host_band_gap_eV": 5.43, "stable_charges": [3, 2, 1, 0, -1], "transition_levels": [{"charges": "+3/+2", "above_valence_band_eV": 1.04, "below_conduction_band_eV": 4.39}, {"charges": "+2/+1", "above_valence_band_eV": 1.31, "below_conduction_band_eV": 4.12}, {"charges": "+1/0", "above_valence_band_eV": 1.85, "below_conduction_band_eV": 3.58}, {"charges": "0/-1", "above_valence_band_eV": 4.94, "below_conduction_band_eV": 0.49}], "formation_energy_with_fermi_level_at_valence_band_top_eV": {"+3": -3.98, "+2": -2.94, "+1": -1.62, "0": 0.23, "-1": 5.16}, "formation_energy_with_fermi_level_in_mid_gap_eV": 0.23, "growth_for_these_energies": {"favours_the_defect": "most", "chemical_potentials_from_elements_at_0_K_eV": {"Cr": -4.5, "Sc": -7.99}, "in_equilibrium_with": ["the phases into which the crystal would decompose, in its place", "solid Sc₂O₃ from the Materials Project", "solid Sc₃CrO₆ from Alexandria"]}, "unpaired_electrons": {"+3": 0, "+2": 1, "+1": 2, "0": 3, "-1": 4}, "capture_of_a_carrier": {"charge_before": 1, "captures": "electron", "zero_phonon_line_eV": 3.58, "relaxation_energy_eV": 1.01, "mean_phonon_energy_meV": 74, "huang_rhys_factor": 13.5, "classical_barrier_to_nonradiative_capture_eV": 1.64, "emission_peak_if_radiative_eV": 2.57, "emission_width_at_300_K_eV": 0.68}}, "structure": {"cell": {"a": 5.382, "c": 14.412}, "sites": [["Sc", "4d", "1/3", "2/3", 0.022], ["Sc", "4d", "1/3", "2/3", 0.3116], ["In", "4c", 0, 0, 0.1426], ["O", "6f", 0.3069, 0, 0.25], ["O", "12g", 0.0339, 0.3764, 0.9177]], "relaxed_in": "r²SCAN", "starting_structure": "a calculated one from the Alexandria database"}, "ground_state": {"method": "r²SCAN", "program": "our DFT code", "energy_above_hull_meV_per_atom": 45, "magnetic_order": "none"}, "notes_on_the_results": {"notes": ["Aligned by the mean electrostatic potential, HSE06's valence-band top lies 0.68 eV below r²SCAN's, and its conduction-band bottom 0.30 eV above r²SCAN's, whose gap is 4.44 eV with the supercell's settings. Unless it is said below, a deep level stays put while those edges move, so its depth changes by that edge's shift.", "At a charge of +3, it has 6 O at 1.69 to 2.06 Å, where Sc had 6 O at 2.07 to 2.20 Å. At a charge of +2, with one unpaired electron and 82% of the atoms' spin on one Cr, it has 6 O at 1.70 to 2.08 Å, where Sc had 6 O at 2.07 to 2.20 Å. At a charge of +1, with two unpaired electrons and 91% of the atoms' spin on one Cr, it has 6 O at 1.84 to 2.06 Å, where Sc had 6 O at 2.07 to 2.20 Å. At a charge of 0, with three unpaired electrons and 97% of the atoms' spin on one Cr, it has 6 O at 2.02 to 2.06 Å, where Sc had 6 O at 2.07 to 2.20 Å. At a charge of −1, with four unpaired electrons and 94% of the atoms' spin on one Cr, it has 6 O at 2.06 to 2.35 Å, where Sc had 6 O at 2.07 to 2.20 Å.", "These energies put the crystal 45 meV per atom above its competing phases of other formulas, so it is taken as level with them, which narrows the chemical potentials' range or fixes them.", "At a charge of +1 the defect can capture an electron from the conduction-band bottom, which frees 3.58 eV. The atoms then move, by 1.6 amu^½ Å in mass-weighted distance, and give 1.01 eV to phonons, so the emission peaks at 2.57 eV. Of that relaxation, 0.27 eV is the correction for the cell's size, mostly for the ions' polarisation beyond it. The motion and its forces are only those within the cell. By the forces that set off that motion, the phonons' mean energy is 74 meV, and so the Huang–Rhys factor is 14. That makes the band 0.64 eV wide at half its height in the cold, and 0.68 eV at 300 K. The two states' parabolas cross 1.6 eV up, which is the classical barrier to capture without light. Any error in HSE06's gap passes into these energies. Stiff modes rule the phonons' mean energy, so the Huang–Rhys factor is a lower bound. This isn't the light of a transition within Cr's own d or f shells, which wasn't calculated. The electron is taken from its band's edge, though by this method it first traps itself in this crystal, by perhaps 0.29 eV, which would lower the zero-phonon line by as much. In our tests in GaN, this method's emission peaks were 0.15 to 0.9 eV too low.", "At a charge of +1 at least one starting structure didn't settle, or rearranged the whole cell, and is left out. It didn't settle on every site, so a lower one may have been missed. Where Cr has a partly filled d or f shell, its levels are less sure, since r²SCAN misplaces such a shell.", "O₂ is taken as no richer than at 1000 K and 1 bar, and all else is at 0 K. With the Fermi level less than 1.62 eV above the valence-band top, or less than 0.26 eV below the conduction-band bottom, its energy is below zero, so it would form until it had pushed the Fermi level back.", "Only the nearest neighbours are listed, so longer bonds may be left out. HSE06 often makes so wide a gap too narrow, by a few tenths of an eV or, in the widest, by over 2 eV, so levels may lie further from one edge or both than is given, and one just inside the true gap may be missed. The edges' error also passes into the formation energies of charged states, and of those with a shallow or localised carrier."]}, "run_times": {"this_property": ["Our DFT code, r²SCAN single point (30 atoms, 36 k-points): 14 s on 4 vCPUs (Intel Xeon).", "Our DFT code, HSE06 single point (30 atoms, 36 k-points): 87 s on 16 vCPUs (AMD EPYC).", "Our DFT code, r²SCAN single point with band energies (30 atoms, 72 k-points, bands at 4 k-points): 19 s on 4 vCPUs (AMD EPYC).", "Our DFT code, r²SCAN DFPT Γ-point phonons, permittivity and Born charges with their ground state (30 atoms, 36 k-points, further k-points of its own for the field's response): 64 s on 16 vCPUs (AMD EPYC).", "pydefect, finite-size charge corrections, 27 runs: 2 to 5 s each on 4 vCPUs, summing to 67 s.", "Its runs, timed or not, include those on the perfect crystal, and any on an element, but not those behind its hull of competing phases."]}}